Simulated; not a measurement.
{"formula": "Ca2Pt6GeAs", "space_group": "Pmmn", "property": "relaxed structure and formation energy", "method": {"name": "r²SCAN", "program": "our DFT code", "known_error": "On alloys and other crystals with few anions or none in our tests, it missed measured formation enthalpies by 0.05 eV per atom and volumes by 1.5% on average. Its competing phases and elements may have used any of our builds. Put on one zero, their energies agreed within 0.13 meV per atom in nine of ten, but about one magnetic run in fifty ended in another state."}, "notes": ["A learned potential took the relaxation's first steps, and DFT finished it. No distortion of lower symmetry was looked for, except any that an order of spins or orbitals brings, so the crystal may be unstable against one.", "The values with spin–orbit coupling rest on a further run, with no atom moved. All the others leave it out. In our tests on six compounds, our DFT code and VASP differed by 0.01 eV per atom on average in the coupling's effect on the formation energy.", "The hull is built from a list of measured and predicted phases of these elements, in the same method. Most of those were relaxed by a learned potential and then loosely by DFT, which in a few left the potential's cell as it was.", "In our tests the cohesive energies of 22 transition metals missed by 0.4 eV per atom on average, and a compound carries its elements' errors in proportion.", "The states at the Fermi level are averaged over about 0.1 eV.", "A label such as Pt1 counts that element's sites, in the structure's order.", "Our list of phases has no other structure of this formula, so none was compared."], "structure": {"origin_choice": 2, "cell": {"a": 5.537, "b": 8.514, "c": 8.332}, "sites": [["Ca", "4e", 0.25, 0.5061, 0.2234], ["Pt", "4e", 0.25, 0.5024, 0.61], ["Pt", "4f", 0.0061, 0.25, 0.007], ["Pt", "4f", 0.4999, 0.25, 0.5083], ["Ge", "2a", 0.25, 0.25, 0.7631], ["As", "2b", 0.25, 0.75, 0.7603]], "relaxed_in": "r²SCAN", "before_relaxation": {"source": "a calculated one from the Alexandria database", "space_group": "Pmmn", "origin_choice": 2, "cell": {"a": 5.59, "b": 8.607, "c": 8.396}, "sites": [["Ca", "4e", 0.25, 0.5068, 0.2238], ["Pt", "4e", 0.25, 0.5028, 0.6094], ["Pt", "4f", 0.0073, 0.25, 0.0078], ["Pt", "4f", 0.5001, 0.25, 0.5092], ["Ge", "2a", 0.25, 0.25, 0.7628], ["As", "2b", 0.25, 0.75, 0.7609]]}}, "values": {"formation_energy_eV_per_atom": -0.767, "energy_above_hull_meV_per_atom": 60, "cohesive_energy_eV_per_atom": 5.27, "band_gap_eV": 0.0, "states_at_fermi_level_per_eV_per_atom": 0.46, "unenhanced_sommerfeld_coefficient_mJ_per_K2_per_mol_of_atoms": 1.08, "density_g_per_cm3": 11.82, "volume_Å3_per_atom": 19.64, "magnetic_order": "none", "formation_energy_with_spin_orbit_eV_per_atom": -0.727, "band_gap_with_spin_orbit_eV": 0.0, "states_at_fermi_level_with_spin_orbit_per_eV_per_atom": 0.44, "dimensions_of_bonding": 3, "is_polar": false, "nearest_neighbours_Å": {"Pt–As": 2.4, "Pt–Ge": 2.44, "Ca–Pt": 3.1}, "neighbours": {"Ca": "11 Pt at 3.10 to 3.51 Å, 2 Ge at 3.46 Å and 2 As at 3.53 Å", "Pt1": "1 As at 2.45 Å, 1 Ge at 2.50 Å, 4 Pt (2 at 2.69 and 2 at 2.71 Å) and 3 Ca (2 at 3.10 and 1 at 3.22 Å)", "Pt2": "1 As at 2.40 Å, 1 Ge at 2.44 Å, 2 Pt at 2.70 and 2.84 Å and 4 Ca (2 at 3.14 and 2 at 3.16 Å)", "Pt3": "1 Ge at 2.53 Å, 1 As at 2.63 Å, 6 Pt (2 at 2.69, 2 at 2.71 and 2 at 2.77 Å) and 4 Ca (2 at 3.35 and 2 at 3.51 Å)", "Ge": "6 Pt (2 at 2.44, 2 at 2.50 and 2 at 2.53 Å) and 4 Ca at 3.46 Å", "As": "6 Pt (2 at 2.40, 2 at 2.45 and 2 at 2.63 Å) and 4 Ca at 3.53 Å"}, "lowest_mixture_of_other_formulas": [{"formula": "CaPt3Ge", "space_group": "P4mm", "share_of_atoms": 0.5, "formation_energy_eV_per_atom": -0.838, "structure_is_from": "our own calculations"}, {"formula": "CaPt3", "space_group": "R-3m", "share_of_atoms": 0.267, "formation_energy_eV_per_atom": -0.824, "structure_is_by_analogy": true}, {"formula": "CaPt4As6", "space_group": "C2/c", "share_of_atoms": 0.183, "formation_energy_eV_per_atom": -0.748, "structure_is_by_analogy": true}, {"formula": "CaPt2", "space_group": "Fd-3m", "share_of_atoms": 0.05, "formation_energy_eV_per_atom": -1.024, "structure_is_from": "the Materials Project"}], "energy_above_that_mixture_meV_per_atom": 60}, "notes_on_the_results": {"notes": ["The formation energy is relative to fcc Ca, fcc Pt, diamond Ge and black As (not its usual form).", "No lower state came from starting with parallel spins."]}, "run_times": {"relaxation_and_ground_state": ["The learned potential PET-MAD, first guess at the structure, which DFT may not use (20 atoms): 19 s on 4 vCPUs (AMD EPYC).", "Our DFT code, r²SCAN single point, 2 runs (20 atoms): 31 s (90 k-points, light settings) and 39 s (24 k-points, spin-polarised) on 4 vCPUs (Intel Xeon).", "Our DFT code, r²SCAN single point, 3 runs (20 atoms): from 20 s (90 k-points, spin-polarised, light settings) to 23 s (250 k-points) on 16 vCPUs (Intel Xeon), summing to 65 s.", "Our DFT code, r²SCAN relaxation (20 atoms, 120 k-points, 5 steps): 32 s on 16 vCPUs (Intel Xeon).", "Our DFT code, r²SCAN single point with band energies (20 atoms, 128 k-points, bands at 135 k-points): 54 s on 16 vCPUs (Intel Xeon).", "Our DFT code, r²SCAN single point with density of states (20 atoms, 54 k-points, 432-point k-mesh for the density of states): 25 s on 16 vCPUs (Intel Xeon).", "Our DFT code, r²SCAN+SOC single point with density of states (20 atoms, 54 k-points, 432-point k-mesh for the density of states): 2.1 min on 16 vCPUs (Intel Xeon).", "Together these used 87 vCPU-minutes."]}}